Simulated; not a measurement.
{"formula": "Zn2Sn2AsP3", "space_group": "C2", "property": "effective masses", "method": {"name": "r²SCAN without spin–orbit coupling or phonons, as the bare bands' conductivity masses, averaged over each edge's carriers at 300 K", "program": "The DFT code and BoltzTraP2 26.3.1", "known_error": "In our tests against HSE06 with spin–orbit coupling, r²SCAN's mean masses were 8% off for the electrons of 12 semiconductors and 13% off for the holes of nine, which were mostly too light."}, "notes": ["A carrier's mass is the harmonic mean over directions.", "The distance to the next band is the least at one k-point, among the states within 0.1 eV of the edge.", "Spin–orbit coupling on its heavy atoms can change the masses markedly."], "structure": {"cell": {"a": 12.779, "b": 5.695, "c": 5.709, "beta": 116.54}, "sites": [["Zn", "4c", 0.1292, 0, 0.8696], ["Sn", "4c", 0.1258, 0.5119, 0.3793], ["As", "2a", 0, 0.2292, 0], ["P", "2b", 0, 0.7795, 0.5], ["P", "4c", 0.2501, 0.258, 0.7694]], "relaxed_in": "r²SCAN", "starting_structure": "a calculated one from the Open Quantum Materials Database"}, "values": {"electron_mass_mₑ": 0.089, "electron_masses_by_direction_mₑ": {"at 31° from c": 0.085, "along b": 0.088, "at 31° from the normal to the bc plane": 0.096}, "electron_density_of_states_mass_mₑ": 0.083, "effective_density_of_conduction_states_at_300_K_per_cm3": 6e+17, "conduction_bottom_at": "Γ", "distance_to_the_next_conduction_band_eV": 0.49, "hole_mass_mₑ": 0.41, "hole_masses_by_direction_mₑ": {"at 19° from a": 0.27, "along b": 0.42, "at 19° from the normal to the ab plane": 0.78}, "hole_density_of_states_mass_mₑ": 0.79, "effective_density_of_valence_states_at_300_K_per_cm3": 1.8e+19, "valence_top_at": "Γ", "distance_to_the_next_valence_band_eV": 0.0}, "ground_state": {"method": "r²SCAN", "program": "dft", "energy_above_hull_meV_per_atom": 3, "magnetic_order": "none"}, "notes_on_the_results": {"notes": ["The remaining notes are on the crystal's structure and ground state.", "At its size, the gap in r²SCAN is typically 20 to 40% too narrow, by our tests, and can be under half the real one."]}, "run_times": {"this_property": ["r²SCAN single point with band energies (8 atoms, 128 k-points, bands at 86 k-points): 27 s on 4 vCPUs (AMD EPYC).", "r²SCAN single point with band energies, 4 runs (8 atoms, 128 k-points): from 10 s (bands at 262 k-points) to 36 s (bands at 320 k-points) on 16 vCPUs, summing to 94 s.", "BoltzTraP2, band interpolation and Boltzmann transport (8 atoms, 5 bands, 608 irreducible k-points): 6 s on 4 vCPUs (Intel Xeon).", "Together these used 27 vCPU-minutes."]}}